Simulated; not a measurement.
{"formula": "Ca2Ti7O16", "space_group": "R-3", "property": "lattice thermal conductivity", "of": {"temperature_K": 300}, "method": {"name": "the phonons' Boltzmann equation with three-phonon, four-phonon and isotope scattering, and wave-like tunnelling between branches, on forces from r²SCAN", "program": "The DFT code, phono3py 4.13 and FourPhonon 1.3, with our own scripts for the force constants", "known_error": "In our test of r²SCAN near 300 K on 7 crystals with such strongly damped phonons, it was typically a factor of 1.4 from the measured value, and mostly too low."}, "notes": ["The crystal is taken as perfectly ordered, and any mixing of its elements on one kind of site, as in a solid solution, would usually lower the conductivity, and greatly if their masses differ widely.", "The conductivity is a mean over directions, for the perfect lattice as it is at 0 K, whether or not that survives to this temperature.", "The force constants were fitted to the forces in 56 randomly displaced supercells, with Born charges found by perturbation theory with r²SCAN.", "The strongest bonds set the cubic forces' share, which says little of a loosely held atom.", "The carriers' medians are weighted by the heat that each mode carries, and that of the free path needn't be the product of the other two. These medians follow whichever modes still carry the heat, so more scattering can raise them.", "Branches are counted from the lowest at each wavevector.", "The phonons' mesh has 225 wavevectors, and a listed mode's share of the heat is that of all its equivalent wavevectors together. The modes nearest Γ also stand for the longer waves that the mesh misses, so their shares, and those of the lowest frequencies, depend on the mesh.", "Tunnelling between branches is in the conductivity, and is left out of the shares of the heat and of the medians.", "The grains' walls are taken to scatter every phonon. The values by axis within one grain have the bulk crystal's tunnelling.", "An element's sites are numbered in the order in which the structure lists them.", "Wavevectors q are in the reciprocal axes of the conventional cell.", "The remaining notes are on the crystal's structure and ground state.", "The gap in r²SCAN is typically 20 to 30% too narrow, by our tests."], "caution": "Some of these results are doubtful; see the notes after them.", "values": {"conductivity_W_per_m_K": 3.1, "conductivity_by_axis_W_per_m_K": {"a": 2.8, "b": 2.8, "c": 3.8}, "isotopically_pure_conductivity_W_per_m_K": 3.1, "conductivity_in_100_nm_grains_W_per_m_K": 2.9, "conductivity_by_axis_within_one_100_nm_grain_W_per_m_K": {"a": 2.6, "b": 2.6, "c": 3.4}, "frequency_below_which_heat_is_carried_in_100_nm_grains_cm-1": {"50%": 100, "90%": 310}, "percent_of_heat_by_the_lowest_three_branches_in_100_nm_grains": 69, "lattice_thermal_diffusivity_mm2_per_s": 1.1, "isochoric_heat_capacity_MJ_per_m3_K": 2.95, "heat_carriers": {"median_free_path_nm": 12, "median_speed_km_per_s": 4.5, "median_lifetime_ps": 2.2, "percent_of_heat_capacity_that_carries_half_the_heat": 0.62}, "frequency_below_which_heat_is_carried_cm-1": {"50%": 90, "90%": 284}, "percent_of_heat_by_frequency_cm-1": {"0 to 50": 15, "50 to 100": 39, "100 to 150": 23, "150 to 200": 7, "200 to 250": 5, "250 to 300": 3, "300 to 350": 2, "350 to 400": 2, "over 400": 5}, "percent_of_heat_by_branch": {"1": 22, "2": 29, "3": 22, "4": 2, "5": 1, "6": 1, "7 to 75": 24}, "modes_that_carry_the_most_heat": [{"branch": 3, "at": "q = (0, 0, 1/3)", "equivalent_wavevectors": 2, "frequency_cm-1": 42, "speed_km_per_s": 9.3, "lifetime_ps": 17, "percent_of_heat": 6.3}, {"branch": 3, "at": "q = (1/5, 0, 0)", "equivalent_wavevectors": 6, "frequency_cm-1": 106, "speed_km_per_s": 7.5, "lifetime_ps": 2.2, "percent_of_heat": 5.9}, {"branch": 2, "at": "q = (1/5, 0, 1/3)", "equivalent_wavevectors": 6, "frequency_cm-1": 67, "speed_km_per_s": 4.7, "lifetime_ps": 4.4, "percent_of_heat": 4.1}, {"branch": 2, "at": "q = (1/5, 0, 0)", "equivalent_wavevectors": 6, "frequency_cm-1": 68, "speed_km_per_s": 4.5, "lifetime_ps": 3.9, "percent_of_heat": 3.8}, {"branch": 2, "at": "q = (0, 1/5, 1/3)", "equivalent_wavevectors": 6, "frequency_cm-1": 67, "speed_km_per_s": 4.7, "lifetime_ps": 3.7, "percent_of_heat": 3.4}, {"branch": 2, "at": "q = (0, 0, 1/3)", "equivalent_wavevectors": 2, "frequency_cm-1": 24, "speed_km_per_s": 5.2, "lifetime_ps": 25, "percent_of_heat": 3.0}, {"branch": 1, "at": "q = (0, 0, 1/3)", "equivalent_wavevectors": 2, "frequency_cm-1": 24, "speed_km_per_s": 5.2, "lifetime_ps": 25, "percent_of_heat": 3.0}, {"branch": 2, "at": "q = (0, 1/5, 2/3)", "equivalent_wavevectors": 6, "frequency_cm-1": 72, "speed_km_per_s": 4.9, "lifetime_ps": 3.4, "percent_of_heat": 2.7}], "heat_capacity_weighted_anharmonic_linewidth_percent_of_frequency": 4.8, "cubic_forces_at_classical_thermal_displacements_percent_of_harmonic": 12, "four_phonon_percent_of_heat_carrying_phonons_scattering": 11, "tunnelling_percent_of_conductivity": 39}, "structure": {"cell": {"a": 6.033, "c": 24.752}, "sites": [["Ca", "6c", 0, 0, 0.3327], ["Ti", "3a", 0, 0, 0], ["Ti", "18f", 0.0006, 0.3767, 0.1157], ["O", "6c", 0, 0, 0.2341], ["O", "6c", 0, 0, 0.428], ["O", "18f", 0.0087, 0.7285, 0.9573], ["O", "18f", 0.0186, 0.7327, 0.1367]], "relaxed_in": "r²SCAN", "starting_structure": "a guess, made by putting other elements into another crystal's structure, and relaxing or resizing it with learned potentials"}, "ground_state": {"method": "r²SCAN", "program": "dft", "energy_above_hull_meV_per_atom": 43, "magnetic_order": "none"}, "notes_on_the_results": {"notes": ["The conductivity would be 8% higher without four-phonon scattering, and unchanged in the relaxation-time approximation.", "Tunnelling isn't calculated again for the mean values without four-phonon scattering, with one isotope of each element and in grains, but is held at 1.2 W/(m K).", "By the fitted force constants, the lowest optical mode at Γ is 110 cm⁻¹, with 66% of its kinetic energy on Ti (33% on Ti1 and 33% on Ti2) and 24% on O (10% on O4 and 10% on O2); and the lowest mode of the waves that double the cell, at q = (0, 0, 3/2), is 93 cm⁻¹, moving the atoms mostly perpendicular to c, with 62% of its kinetic energy on Ti (62% on Ti2) and 38% on O (22% on O4).", "At 300 K its phonons are strongly damped. Heat then also shifts their frequencies, which is left out, and can change the value by a third or more.", "A separate calculation of its harmonic spectrum, by frozen waves, found no imaginary mode at its own wavevectors."]}, "run_times": {"this_property": ["Drawing of randomly displaced supercells: 4 s on 4 vCPUs (AMD EPYC).", "r²SCAN single point, 54 runs: from 11 s (100 atoms, 4 k-points) to 40 s (125 atoms, 2×2×2 k-mesh) on 16 vCPUs (AMD EPYC), summing to 18 min.", "r²SCAN single point, 6 runs: from 28 s to 29 s (both of those: 75 atoms, 4 k-points) on 4 vCPUs (AMD EPYC), summing to 2.9 min.", "r²SCAN DFPT permittivity and Born charges with their ground state (25 atoms, 49 k-points, further k-points of its own for the field's response): 17 s on 16 vCPUs (AMD EPYC).", "phono3py and FourPhonon, phonon Boltzmann transport with three-phonon scattering and randomly sampled four-phonon processes, after a fit of force constants to given forces (25 atoms, 225 three-phonon q-points): 3.9 min on 16 vCPUs (AMD EPYC).", "Together these used 6.1 vCPU-hours."]}}